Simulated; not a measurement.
{"property": "core-level binding energies and their shifts (XPS)", "surface": "α-cristobalite SiO₂(101) with 4.9 single silanols per nm²", "species": "What this step leaves on the surface.", "step": "Addition across a double bond, on α-cristobalite SiO₂(101) with 4.9 single silanols per nm²: first Mo(NtBu)₂(NMe₂)₂ binds at O–H and loses NMe₂ as HNMe₂; and in this step H₂O adds across the grafted group's double bond to NtBu", "equation": "O–Mo(NtBu)₂(NMe₂)* + H₂O → O–Mo(NtBu)(NHtBu)(NMe₂)(OH)*", "notation": "A star marks what is bound to the surface. The atoms before a grafted atom count the surface's hydrogens that its ligands have taken, and it may be bonded to more. NtBu is tert-butylimido and NMe₂ is dimethylamido.", "molecules": ["Mo(NtBu)₂(NMe₂)₂, bis(tert-butylimido)bis(dimethylamido)molybdenum", "H₂O, water"], "structure_from": "r²SCAN+rVV10 in our DFT code relaxed it, after a search with a learned potential. In that functional the step's energy is -0.78 eV, where a negative one is downhill. That doesn't show that the step occurs, and the product may have lower forms.", "series": ["Core levels after a step on α-cristobalite SiO₂(101) with 4.9 single silanols per nm²: first M(NtBu)₂(NMe₂)₂ binds at O–H and loses NMe₂ as HNMe₂; and in this step H₂O adds across the grafted group's double bond to NtBu, changing the central atom M"], "slab": "The slab was cut from the bulk crystal, with two sheets of tetrahedra. Its lowest layers are held at the bulk's places, and their cut bonds are capped with H. Its top was annealed with the learned potential PET-MAD-S 1.6, and r²SCAN+rVV10 then chose among several forms. Here its cell has 65 O, 32 Si, 41 H, Mo, 10 C and 3 N in all, on 1.63 nm², which makes 0.61 of the added species per nm².", "definition": "A binding energy is the energy that takes one electron out of that atom's core shell, with the other electrons relaxed and the nuclei held, as in the main line of an X-ray photoelectron spectrum (XPS). It counts from the clean face's vacuum level, with the substrate's own lines held where they are on the clean face, as spectra are aligned in practice. A measured spectrum counts from the sample's Fermi level, and so lies several eV lower, so it's the distances between the lines here, the substrate's included, that compare with one. A shift is this line less the other, so that a positive one is a higher binding energy. Its initial-state part is the change in the depth of the shell's Kohn–Sham level without a hole, and its final-state part is the rest, which is negative where the hole is better screened. Satellites, multiplets and vibrations are left out.", "method": "Plane-wave PAW DFT in VASP 6.6.1, in r²SCAN, HSE06 and PBEsol, all on that one structure, with a cutoff of 450 eV, real-space projectors, Gaussian smearing of 0.05 eV, the Γ point, and the Coulomb kernel cut off across the vacuum. The PAW files are O, Si_GW, H, Mo_sv, C and N_GW. Each energy is the difference of two self-consistent total energies, with and without the hole (ΔSCF). The hole is spherical and has no spin, and the rest of the core is frozen. The runs have no spin. The electron leaves the slab. Our own classical correction turns the thin slab, with a hole in every cell, into a thick solid with one hole. It treats the hole as a charge in a layered dielectric (after Komsa and Pasquarello, Phys. Rev. Lett. 110, 095505, 2013), whose permittivity is the slab's own answer to a field in r²SCAN. With a hole the bands' fillings are held, with few or no empty bands, so VASP's warnings of too few bands and of their order are expected. The energy is minimised until a step gains under 3 meV, or for at most 16 steps (twice, if those still gain over 30), in PBEsol from the ground state's orbitals, and then in each other functional from the last one's. That aims at the state which grows out of the ground state, though where the hole pulls an empty level down, electrons can drift into it. Charges are Bader's, from critic2, and count the hole's own. They're only a rough guide to a shift, since a hole makes its atom's basin swell, and the border between two atoms of one element moves easily. So a species' gain of Bader electrons overstates what the hole draws from the slab, most of all where its atom is bonded to the surface. A bond here is a distance within about 0.4 Å of the sum of two covalent radii.", "scale": "", "known_errors": "Our lab check was on OH, water and small molecules on oxides, half of them on TiO₂. r²SCAN missed 14 measured shifts between two lines of one element in one sample by 0.30 eV on average, or 11% of their mean size (HSE06 by 0.31 eV and PBEsol by 0.29 eV), and by 1.1 at most, and had the right sign in 14 of the 14 of 0.2 eV or more. It missed 4 distances between lines of unlike elements by 0.34 eV on average, or 0.16% (HSE06 by 0.26 eV and PBEsol by 0.53 eV), and by 0.5 at most. That met our own marks. It had no case like this one, with such a species on this sort of substrate, so these values' errors may be larger. A transition metal's own line in a compound is less sure: r²SCAN missed 6 measured shifts of Ti, Cr, Fe and Co between gases by 0.45 eV on average, or 18% (HSE06 by 0.30 eV). The scale of Mo is set in a metallic crystal, and carries over to other materials less well. On such scales r²SCAN's binding energies of gases were off from measurements by -0.1 to +0.1 eV for Sn, -1.2 to -0.3 eV for Ti, -1.1 to -0.3 eV for Cr, +0.3 to +0.4 eV for Fe and +0.2 to +0.9 eV for Co (at most 0.3%), and no other element was tested. A distance between such a line and another element's has that error too, and shifts between like compounds should be surer. On the molecules by which we chose the PAW files, r²SCAN's shifts differed on average from those of all-electron PySCF, whose whole core relaxes, by 0.17 eV for Mo (3%; 4 molecules; 0.04 eV in the final-state part alone), 0.03 eV for O (2%; 8 molecules; 0.05 eV in the final-state part alone), 0.04 eV for N (1%; 8 molecules; 0.02 eV in the final-state part alone), 0.05 eV for C (1%; 10 molecules; 0.03 eV in the final-state part alone) and 0.18 eV for Si (7%; 6 molecules; 0.11 eV in the final-state part alone). In tests on a few insulators and semiconductors, a line moved by 0.03 eV on average and 0.16 at most with the holes twice as far apart, at the same coverage (21 holes, in PBEsol); by 0.03 eV on average and 0.10 at most with a thicker slab (9 holes, in PBEsol); by 0.01 eV on average and 0.08 at most with a finer k-mesh (15 holes, in PBEsol); by 0.03 eV on average and 0.13 at most with a cutoff of 600 eV and exact projectors (9 holes, in r²SCAN). Between our thin slabs of one compound, the distance of the substrate's own lines from each other varies by up to about 0.4 eV (0.7 in SrTiO₃). No shift of a surface species from a free molecule was checked against measurements, and such a one also has the error of the face's vacuum level. The lines are for this coverage, and include the field of the species in the other cells. In three PBEsol tests outside metals, a quarter of the coverage moved a line by 0.14 to 0.37 eV, or 14 to 27% of the species' change to the vacuum level. A line also depends on its structure: bonds 0.02 Å shorter moved one molecule's Hf 4f by 0.22 eV.", "substrate": {"about": "Its own lines are of a hole on one atom near the clean slab's middle, which is only 4 Å under its outermost atoms, moved by their initial-state shifts to the mean of that element's atoms there.", "binding_energy_eV": {"Si 2p3/2": {"r²SCAN": 108.64, "HSE06": 108.69, "PBEsol": 108.4}, "O 1s": {"r²SCAN": 537.97, "HSE06": 537.95, "PBEsol": 537.94}}, "electronic_permittivity_in_the_slab's_middle_in_r²SCAN": 2.2, "change_of_the_vacuum_level_from_the_clean_face's_in_r²SCAN_eV": -0.94}, "lines": [{"line": "Mo 3d5/2", "atom": "Mo1", "which_is": "Mo in C10H26MoN3O, bonded to 3 N and O, and to O of the surface", "atoms_like_it_with_itself": 1, "bond_lengths_ang": {"N": [1.73, 1.93, 1.93], "O": [2.13], "surface O": [1.96]}, "height_over_the_clean_face's_outermost_heavy_atom_ang": 1.6, "doubt": "The functionals differ by over 1 eV, which is far more than usual.", "binding_energy_eV": {"r²SCAN": 236.9, "HSE06": 237.55, "PBEsol": 236.46}, "shifts": [{"from": "free Mo(NtBu)2(NMe2)2's Mo bonded to 4 N", "eV": {"r²SCAN": 1.72, "HSE06": 1.79, "PBEsol": 1.62}, "initial-state_part_in_r²SCAN_eV": 2.3, "final-state_part_in_r²SCAN_eV": -0.58}], "in_r²SCAN": {"bader_charge_without_and_with_the_hole_e": [2.4, 2.06], "species'_gain_of_bader_electrons_with_the_hole": 0.21, "correction_for_the_hole's_images_already_included_eV": 2.27}}, {"line": "O 1s", "atom": "O2", "which_is": "O in C10H26MoN3O, bonded to H and Mo", "atoms_like_it_with_itself": 1, "bond_lengths_ang": {"H": [0.97], "Mo": [2.13]}, "hydrogen_bonds": ["accepted from O, 1.79 Å from the H", "accepted from O, 1.60 Å from the H", "donated to O, 1.95 Å from the H"], "height_over_the_clean_face's_outermost_heavy_atom_ang": 0.6, "binding_energy_eV": {"r²SCAN": 536.43, "HSE06": 536.43, "PBEsol": 536.51}, "shifts": [{"from": "the substrate's own line", "eV": {"r²SCAN": -1.55, "HSE06": -1.53, "PBEsol": -1.43}, "initial-state_part_in_r²SCAN_eV": -0.87, "final-state_part_in_r²SCAN_eV": -0.68}, {"from": "free H2O's O bonded to 2 H", "eV": {"r²SCAN": -3.47, "HSE06": -3.47, "PBEsol": -3.39}, "initial-state_part_in_r²SCAN_eV": -0.29, "final-state_part_in_r²SCAN_eV": -3.18}], "in_r²SCAN": {"bader_charge_without_and_with_the_hole_e": [-1.31, -0.84], "species'_gain_of_bader_electrons_with_the_hole": 0.16, "correction_for_the_hole's_images_already_included_eV": 2.18}}, {"line": "N 1s", "atom": "N3", "which_is": "N in C10H26MoN3O, bonded to 2 C and Mo", "atoms_like_it_with_itself": 1, "bond_lengths_ang": {"C": [1.46, 1.46], "Mo": [1.93]}, "height_over_the_clean_face's_outermost_heavy_atom_ang": 1.8, "binding_energy_eV": {"r²SCAN": 404.21, "HSE06": 404.28, "PBEsol": 404.35}, "shifts": [{"from": "free Mo(NtBu)2(NMe2)2's N bonded to 2 C and Mo", "eV": {"r²SCAN": 1.15, "HSE06": 1.16, "PBEsol": 1.11}, "initial-state_part_in_r²SCAN_eV": 1.87, "final-state_part_in_r²SCAN_eV": -0.72}], "in_r²SCAN": {"bader_charge_without_and_with_the_hole_e": [-1.18, -1.14], "species'_gain_of_bader_electrons_with_the_hole": 0.14, "correction_for_the_hole's_images_already_included_eV": 2.26}}, {"line": "C 1s", "atom": "C4", "which_is": "C in C10H26MoN3O, bonded to 3 H and N", "atoms_like_it_with_itself": 2, "bond_lengths_ang": {"H": [1.08, 1.1, 1.1], "N": [1.46]}, "height_over_the_clean_face's_outermost_heavy_atom_ang": 2.0, "binding_energy_eV": {"r²SCAN": 291.17, "HSE06": 291.19, "PBEsol": 291.1}, "shifts": [{"from": "free Mo(NtBu)2(NMe2)2's C bonded to 3 H and N", "eV": {"r²SCAN": 0.4, "HSE06": 0.42, "PBEsol": 0.37}, "initial-state_part_in_r²SCAN_eV": 0.99, "final-state_part_in_r²SCAN_eV": -0.59}], "in_r²SCAN": {"bader_charge_without_and_with_the_hole_e": [0.32, -0.77], "species'_gain_of_bader_electrons_with_the_hole": 0.1, "range_of_the_like_atoms'_initial-state_shifts_from_this_one_eV": [0.0, 0.13], "correction_for_the_hole's_images_already_included_eV": 2.27}}, {"line": "N 1s", "atom": "N5", "which_is": "N in C10H26MoN3O, bonded to C and Mo", "atoms_like_it_with_itself": 1, "bond_lengths_ang": {"C": [1.44], "Mo": [1.73]}, "height_over_the_clean_face's_outermost_heavy_atom_ang": 2.3, "binding_energy_eV": {"r²SCAN": 403.75, "HSE06": 403.96, "PBEsol": 403.87}, "shifts": [{"from": "free Mo(NtBu)2(NMe2)2's N bonded to C and Mo", "eV": {"r²SCAN": 1.68, "HSE06": 1.77, "PBEsol": 1.59}, "initial-state_part_in_r²SCAN_eV": 2.19, "final-state_part_in_r²SCAN_eV": -0.51}], "in_r²SCAN": {"bader_charge_without_and_with_the_hole_e": [-1.05, -1.02], "species'_gain_of_bader_electrons_with_the_hole": 0.17, "correction_for_the_hole's_images_already_included_eV": 2.26}}, {"line": "N 1s", "atom": "N6", "which_is": "N in C10H26MoN3O, bonded to H, C and Mo", "atoms_like_it_with_itself": 1, "bond_lengths_ang": {"H": [1.02], "C": [1.47], "Mo": [1.93]}, "height_over_the_clean_face's_outermost_heavy_atom_ang": 2.7, "binding_energy_eV": {"r²SCAN": 403.74, "HSE06": 403.82, "PBEsol": 403.83}, "shifts": [{"from": "free Mo(NtBu)2(NMe2)2's N bonded to C and Mo", "eV": {"r²SCAN": 1.67, "HSE06": 1.62, "PBEsol": 1.55}, "initial-state_part_in_r²SCAN_eV": 1.72, "final-state_part_in_r²SCAN_eV": -0.05}], "in_r²SCAN": {"bader_charge_without_and_with_the_hole_e": [-1.21, -1.18], "species'_gain_of_bader_electrons_with_the_hole": 0.14, "correction_for_the_hole's_images_already_included_eV": 2.3}}, {"line": "C 1s", "atom": "C7", "which_is": "C in C10H26MoN3O, bonded to N and 3 C", "atoms_like_it_with_itself": 2, "bond_lengths_ang": {"N": [1.47], "C": [1.52, 1.53, 1.53]}, "height_over_the_clean_face's_outermost_heavy_atom_ang": 3.8, "binding_energy_eV": {"r²SCAN": 291.69, "HSE06": 291.78, "PBEsol": 291.76}, "shifts": [{"from": "free Mo(NtBu)2(NMe2)2's C bonded to N and 3 C", "eV": {"r²SCAN": 0.7, "HSE06": 0.69, "PBEsol": 0.65}, "initial-state_part_in_r²SCAN_eV": 1.06, "final-state_part_in_r²SCAN_eV": -0.36}], "in_r²SCAN": {"bader_charge_without_and_with_the_hole_e": [0.41, -0.69], "species'_gain_of_bader_electrons_with_the_hole": 0.1, "range_of_the_like_atoms'_initial-state_shifts_from_this_one_eV": [0.0, 0.27], "correction_for_the_hole's_images_already_included_eV": 2.39}}, {"line": "C 1s", "atom": "C8", "which_is": "C in C10H26MoN3O, bonded to 3 H and C", "atoms_like_it_with_itself": 6, "bond_lengths_ang": {"H": [1.09, 1.09, 1.09], "C": [1.52]}, "height_over_the_clean_face's_outermost_heavy_atom_ang": 4.9, "binding_energy_eV": {"r²SCAN": 290.48, "HSE06": 290.52, "PBEsol": 290.47}, "shifts": [{"from": "free Mo(NtBu)2(NMe2)2's C bonded to 3 H and C", "eV": {"r²SCAN": 0.61, "HSE06": 0.6, "PBEsol": 0.55}, "initial-state_part_in_r²SCAN_eV": 0.96, "final-state_part_in_r²SCAN_eV": -0.35}], "in_r²SCAN": {"bader_charge_without_and_with_the_hole_e": [0.0, -1.1], "species'_gain_of_bader_electrons_with_the_hole": 0.1, "range_of_the_like_atoms'_initial-state_shifts_from_this_one_eV": [-0.19, 0.26], "correction_for_the_hole's_images_already_included_eV": 2.46}}, {"line": "O 1s", "atom": "O9", "which_is": "surface O bonded to Si, and to Mo of the species", "atoms_like_it_with_itself": 1, "bond_lengths_ang": {"Si": [1.61], "species Mo": [1.96]}, "height_over_the_clean_face's_outermost_heavy_atom_ang": -0.2, "binding_energy_eV": {"r²SCAN": 536.63, "HSE06": 536.63, "PBEsol": 536.68}, "shifts": [{"from": "the substrate's own line", "eV": {"r²SCAN": -1.34, "HSE06": -1.32, "PBEsol": -1.26}, "initial-state_part_in_r²SCAN_eV": -0.32, "final-state_part_in_r²SCAN_eV": -1.02}], "in_r²SCAN": {"bader_charge_without_and_with_the_hole_e": [-1.43, -0.85], "correction_for_the_hole's_images_already_included_eV": 2.16}}], "agreement_of_the_functionals": {"shifts_whose_sign_they_agree_on": 10, "shifts_whose_sign_they_disagree_on": 0, "their_mean_span": "0.09 eV, or 7% of the shifts' mean size"}, "clean_face's_top_atoms'_binding_energies_in_r²SCAN_eV": ["O bonded to H and Si, 0.3 Å deep: 538.52", "O bonded to 2 Si, 1.3 Å deep: 538.13", "O bonded to 2 Si, 1.9 Å deep: 538.04", "O bonded to 2 Si, 2.9 Å deep: 537.98"], "structure": {"about": "In Å, with z along the outward normal. The atoms with lines are numbered, and the rest of the species and the slab's nearest atoms follow.", "cell_ang": [[12.857, 0.0, 0.0], [-2.052, 12.692, 0.0], [0.0, 0.0, 24.0]], "atoms": ["Mo1 0.00 0.00 0.00", "O2 -1.00 1.61 -0.98", "N3 -1.75 -0.79 0.22", "C4 -2.98 -0.03 0.41", "N5 0.95 -1.26 0.71", "N6 0.40 1.47 1.18", "C7 1.35 1.81 2.25", "C8 1.30 0.75 3.35", "O9 0.77 -0.19 -1.80", "H 0.00 2.32 0.79", "C 2.76 1.91 1.65", "C 0.93 3.17 2.81", "H 3.48 2.21 2.41", "H 2.77 2.65 0.84", "H 3.07 0.95 1.24", "H -0.08 3.11 3.22", "H 1.61 3.47 3.61", "H 0.96 3.93 2.03", "H 1.56 -0.23 2.95", "H 0.30 0.70 3.78", "H 2.01 1.00 4.14", "C 1.21 -3.06 2.31", "C 1.77 -2.40 1.04", "C 3.22 -1.97 1.26", "C 1.69 -3.38 -0.14", "H 1.25 -2.39 3.16", "H 0.18 -3.38 2.16", "H 1.81 -3.95 2.54", "H 3.62 -1.50 0.36", "H 3.31 -1.27 2.09", "H 3.82 -2.85 1.48", "H 0.68 -3.76 -0.29", "H 2.36 -4.22 0.04", "H 2.02 -2.88 -1.05", "C -2.00 -2.21 0.45", "H -3.39 -0.24 1.40", "H -2.79 1.04 0.32", "H -3.72 -0.33 -0.34", "H -2.28 -2.39 1.49", "H -1.13 -2.80 0.19", "H -2.83 -2.53 -0.19", "H -1.20 1.29 -1.87", "H 0.00 2.83 -1.27", "Si 0.56 -0.71 -3.30", "H -2.37 2.70 -1.32", "O -2.34 1.10 -3.43", "H 3.25 0.10 -1.31", "O 4.44 -3.25 -1.87", "O 0.61 3.61 -1.40", "O -3.05 3.14 -1.88", "O 1.08 0.42 -4.34", "O 1.40 -2.07 -3.51", "O -5.04 -2.99 -1.55", "O 4.16 0.36 -1.47", "O -0.99 -1.09 -3.63", "O -3.50 -1.25 -2.89", "O 0.23 -4.41 -2.90", "Si -3.19 2.49 -3.36", "H -4.90 -3.95 -1.53", "Si -2.46 -0.47 -3.85", "H 5.33 -2.98 -1.59", "Si 1.28 -3.64 -3.86", "O 2.75 -4.26 -3.62", "O -1.36 -6.11 -1.54", "Si 4.28 -3.84 -3.37", "Si -4.77 -2.26 -2.98"]}, "run_times": ["the ground state of a slab in VASP, in PBEsol and then r²SCAN and then HSE06, with its answer to a field (152 atoms): 2,008 s on 16 vCPUs (AMD EPYC).", "a core hole of a slab in VASP, in PBEsol and then r²SCAN and then HSE06, 9 runs (152 atoms): 1,020 to 1,450 s each on 16 vCPUs (AMD EPYC, Intel Xeon)."]}